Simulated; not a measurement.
{"guest": "In", "face": "tetragonal MoSi₂(112)", "about": "In in place of Si, from the face inwards. That bears on whether it gathers at the face of a growing film of MoSi2, or is buried in it. The face was cut from the crystal with a = 3.22, c = 7.87 Å, with Si outermost. Its outer atoms shift off their symmetric places, in patterns that lie within 0.02 eV a cell of one another.", "method": "Plane-wave PAW DFT in VASP 6.6.1, with its usual datasets at 450 eV. rev-vdW-DF2 made the structures, from the proposals of the learned potential PET-MAD. RPBE, BEEF-vdW and r²SCAN+rVV10 are single points on those, with all lengths scaled to each one's own lattice. The face is an ideal one, in a small cell with no other defect, and energies are electronic unless they say otherwise. The slab is Mo20Si48, 10.3 Å thick with its lowest 20 atoms held, in a cell of 0.83 nm² by 24 Å. Its k-mesh is 3×2 shifted for structures and 4×4 shifted for energies, which are extrapolated from a Gaussian smearing of 0.2 eV, and have a dipole correction. The slab's runs have no spin, and each state was tested for a magnet from one start in rev-vdW-DF2. As the clean slab relaxed, an atom moved by 0.34 Å from the ideal cut. Against rev-vdW-DF2's, lengths are +0.5% in RPBE, +0.0% in BEEF-vdW, -0.5% in r²SCAN+rVV10. The guest is counted from InH3 less 3/2 H2, in the gas, and the atom that it replaces from solid Si, which needn't be in equilibrium with this compound.", "search": "One Si atom was replaced in each of 4 of its planes. At each site, PET-MAD relaxed 32 starts up to 1.5 Å off the site, and DFT the lowest one or two that stayed within 2.4 Å of it and left the other atoms on theirs. Any structure in which whole planes of the film had slid was set aside, even if lower, since these values are for the unfaulted film. The guest may be lower between the atoms, on top of the face, or where a neighbour has filled the site, none of which is sought here, and nor is any barrier.", "known_errors": ["Our check against measurements, mostly quoted ones, had only lone atoms in pure metals, with no halogen and only two on a lattice site. It added the interstitials' zero-point energies. For the deepest H's energy against the enthalpy of solution in the bulk, in 14 cases (H), rev-vdW-DF2 was off by a mean 0.11 eV (24% of their mean size), and by 21% in the changes between them, which met our mark. The first figure is 42% in RPBE, 52% in BEEF-vdW and 23% in r²SCAN+rVV10. For the face's state against the deepest, beside the enthalpy of segregation, in 15 cases (C, S, Si and H), rev-vdW-DF2 was off by a mean 0.29 eV (23% of their mean size), and by 56% in the changes between them, which missed our mark. The first figure is 25% in RPBE, 25% in BEEF-vdW and 30% in r²SCAN+rVV10. Those on a lattice site were off by 0.70 eV (50%) and 0.75 eV (79%), against measurements that we had marked beforehand as weak.", "In random samples, the differences between a case's states and tops moved by a mean 0.01 eV (1% of their mean size) and at most 0.10 eV, in 174 cases, with two more k-points each way in rev-vdW-DF2. Lone atoms' formation energies then moved by a mean 0.01 eV (1% of their mean size) and at most 0.14 eV, in 171 cases. The Bader charges' grid wasn't tested.", "Our DFT code, a second code with its own datasets, differed on the energies between states and tops by a mean 0.02 eV (1% of their mean size) and at most 0.14 eV, in 122 cases, and in r²SCAN+rVV10 by a mean 0.02 eV (1% of their mean size) and at most 0.15 eV, in 122 cases. It didn't repeat the formation energies.", "On lattice sites, a larger slab moved those differences in rev-vdW-DF2 by a mean 0.11 eV (13% of their mean size) and at most 0.53 eV, in 18 cases, and the formation energies by a mean 0.09 eV (5% of their mean size) and at most 0.59 eV, in 20 cases.", "Between the atoms, a larger slab moved those differences in rev-vdW-DF2 by a mean 0.08 eV (4% of their mean size) and at most 0.37 eV, in 9 cases, and the formation energies by a mean 0.05 eV (4% of their mean size) and at most 0.20 eV, in 9 cases.", "With three times the starts, on the same potential, 1 of 119 states and 1 of 15 tops were new or over 0.05 eV lower."], "sites": [{"site_under_the_outermost_atoms_Å": 0.0, "the_guest_lies": "in the site", "formation_energy_eV": {"rev-vdW-DF2": -2.23, "RPBE": -1.78, "BEEF-vdW": -2.14, "r²SCAN+rVV10": -2.16, "range": "0.45 eV, 22% of their mean size", "signs": "agree"}, "energy_over_that_at_4.4_Å_eV": {"rev-vdW-DF2": -2.29, "RPBE": -2.41, "BEEF-vdW": -2.52, "r²SCAN+rVV10": -2.3, "range": "0.23 eV, 10% of their mean size", "signs": "agree"}, "in_rev-vdW-DF2": {"move_off_the_site_Å": 0.63, "height_over_the_clean_face's_outermost_atoms_Å": 0.58, "nearest_neighbours_Å": {"Mo": [2.79, 3.01], "Si": [2.85, 2.86, 2.98, 3.24, 3.26]}, "bader_charge_e": 0.32, "largest_move_of_a_film_atom_Å": 0.26, "it_and_its_neighbours_Å": "In 0.00 0.00 0.58; Mo -0.02 -2.17 -1.17; Si 2.27 1.34 -0.48; Si -2.28 1.36 -0.47; Si -0.02 0.18 -2.39; Mo -0.01 2.46 -1.15; Si 2.24 -0.94 -1.55; Si -2.27 -0.94 -1.57"}}, {"site_under_the_outermost_atoms_Å": 0.5, "the_guest_lies": "in the site", "formation_energy_eV": {"rev-vdW-DF2": -1.84, "RPBE": -1.38, "BEEF-vdW": -1.72, "r²SCAN+rVV10": -1.82, "range": "0.46 eV, 27% of their mean size", "signs": "agree"}, "energy_over_that_at_4.4_Å_eV": {"rev-vdW-DF2": -1.9, "RPBE": -2.01, "BEEF-vdW": -2.1, "r²SCAN+rVV10": -1.96, "range": "0.20 eV, 10% of their mean size", "signs": "agree"}, "in_rev-vdW-DF2": {"move_off_the_site_Å": 0.62, "height_over_the_clean_face's_outermost_atoms_Å": 0.15, "nearest_neighbours_Å": {"Si": [2.76, 2.79, 2.82, 3.0], "Mo": [2.88, 2.9, 3.19]}, "bader_charge_e": 0.25, "largest_move_of_a_film_atom_Å": 0.37, "it_and_its_neighbours_Å": "In 0.00 0.00 0.15; Si 2.44 -1.28 -0.02; Si -2.47 -1.29 -0.01; Si 0.00 2.21 -1.61; Mo -2.33 1.09 -1.16; Mo 2.35 1.09 -1.16; Si 0.01 -2.37 -1.69; Mo 0.01 -0.05 -3.04"}}, {"site_under_the_outermost_atoms_Å": 2.5, "the_guest_lies": "in the site", "formation_energy_eV": {"rev-vdW-DF2": 0.34, "RPBE": 0.91, "BEEF-vdW": 0.66, "r²SCAN+rVV10": 0.44, "range": "0.57 eV, 97% of their mean size", "signs": "agree"}, "energy_over_that_at_4.4_Å_eV": {"rev-vdW-DF2": 0.28, "RPBE": 0.28, "BEEF-vdW": 0.28, "r²SCAN+rVV10": 0.3, "range": "0.02 eV, 7% of their mean size", "signs": "agree"}, "in_rev-vdW-DF2": {"move_off_the_site_Å": 0.11, "height_over_the_clean_face's_outermost_atoms_Å": -2.38, "nearest_neighbours_Å": {"Si": [2.62, 2.64, 2.69, 2.69, 2.75, 3.13, 3.15, 3.17], "Mo": [2.71, 2.72, 2.72, 2.74, 2.77]}, "bader_charge_e": 0.23, "largest_move_of_a_film_atom_Å": 0.36, "it_and_its_neighbours_Å": "In 0.00 0.00 -2.38; Si -0.53 -0.13 0.19; Si -0.02 -2.28 -3.71; Si 2.27 -1.15 -1.48; Si -0.02 2.35 -3.70; Mo -0.03 2.37 -1.08; Mo -0.03 -2.36 -1.03; Mo -0.02 0.08 -5.10; Mo 2.32 1.26 -3.09; Si -2.36 -1.12 -1.53; Mo -2.36 1.25 -3.09; Si 2.15 1.22 -0.47; Si 2.25 -1.03 -4.33; Si -2.28 -1.03 -4.33"}}, {"site_under_the_outermost_atoms_Å": 4.4, "the_guest_lies": "in the site", "formation_energy_eV": {"rev-vdW-DF2": 0.06, "RPBE": 0.63, "BEEF-vdW": 0.38, "r²SCAN+rVV10": 0.14, "range": "0.57 eV, 188% of their mean size", "signs": "agree"}, "in_rev-vdW-DF2": {"move_off_the_site_Å": 0.09, "height_over_the_clean_face's_outermost_atoms_Å": -4.28, "nearest_neighbours_Å": {"Si": [2.67, 2.67, 2.7, 2.71, 2.88, 3.1, 3.11], "Mo": [2.69, 2.71, 2.74, 2.75, 2.79]}, "bader_charge_e": 0.23, "largest_move_of_a_film_atom_Å": 0.18, "it_and_its_neighbours_Å": "In 0.00 0.00 -4.28; Si 2.33 -1.15 -3.66; Si -2.33 -1.15 -3.66; Mo 0.00 -2.35 -2.98; Si 0.00 2.31 -5.68; Si 0.00 -2.30 -5.70; Mo 0.00 2.40 -3.00; Mo 2.34 1.21 -5.05; Mo -2.34 1.21 -5.05; Mo 0.00 0.05 -7.07; Si -0.02 0.04 -1.40; Si -2.25 1.15 -2.47; Si 2.26 1.14 -2.48"}}], "run_times": ["rev-vdW-DF2 single points on a crystal at several volumes in VASP, 2 runs (2 to 3 atoms): 395 to 444 s each on 16 vCPUs (AMD EPYC).", "RPBE single points on a crystal at several volumes in VASP, 2 runs (2 to 3 atoms): 23 to 72 s each on 16 vCPUs (AMD EPYC).", "BEEF-vdW single points on a crystal at several volumes in VASP, 2 runs (2 to 3 atoms): 395 to 454 s each on 16 vCPUs (AMD EPYC).", "r²SCAN+rVV10 single points on a crystal at several volumes in VASP, 2 runs (2 to 3 atoms): 367 to 568 s each on 16 vCPUs (AMD EPYC).", "a search with the learned potential PET-MAD, 5 runs (68 atoms): 44 to 129 s each on 16 vCPUs (AMD EPYC, Intel Xeon).", "rev-vdW-DF2 relaxation of a slab in VASP, with the learned potential PET-MAD choosing the steps, 8 runs (68 atoms): 495 to 933 s each on 16 vCPUs (AMD EPYC, Intel Xeon).", "rev-vdW-DF2 single point on a slab in VASP, with Bader's charges by critic2, 5 runs (68 atoms): 517 to 1,046 s each on 16 vCPUs (AMD EPYC, Intel Xeon).", "RPBE, BEEF-vdW and r²SCAN+rVV10 single points on a slab in VASP, 5 runs (68 atoms): 2,379 to 4,357 s each on 16 vCPUs (AMD EPYC, Intel Xeon).", "rev-vdW-DF2 test for spin in VASP, 5 runs (68 atoms): 960 to 1,294 s each on 16 vCPUs (AMD EPYC, Intel Xeon).", "rev-vdW-DF2 relaxation of a molecule, and its single points in four functionals, in VASP, 2 runs (2 to 4 atoms): 132 to 344 s each on 16 vCPUs (AMD EPYC)."]}